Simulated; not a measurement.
{"title": "Selective deposition: MoO₂Cl₂ [dichlorodioxomolybdenum] on a layer of the inhibitor EtOH [ethanol] on bare TiN(100)", "layer": {"each_molecule_binds_by": "EtOH → C₂H₅O* + ½ H₂", "molecules_in_the_full_cell": 12, "molecules_per_nm2": 6.7, "note": "The layer is taken as given here, whether or not it would form and last at a process's temperature."}, "notation": "A star marks what is bound to the surface, and an inhibitor's group is written as its formula in square brackets.", "series": [{"series": "Selective deposition: MoO₂Cl₂ [dichlorodioxomolybdenum] on a layer of EtOH [ethanol] on each surface", "what_changes": "the surface"}, {"series": "Selective deposition: each precursor on a layer of EtOH [ethanol] on bare TiN(100)", "what_changes": "the precursor"}, {"series": "Selective deposition: MoO₂Cl₂ [dichlorodioxomolybdenum] on a layer of each inhibitor on bare TiN(100)", "what_changes": "the inhibitor"}], "method": {"slab": "The slab was cut from the bulk crystal, with 4 atomic layers. The lowest 2 are held at the bulk's places. Its pattern was then repeated in a wider cell. Learned potentials proposed the layer's packing. For this record DFT relaxed all but the 80 held atoms of the slab's 256 (Ti₈₀C₂₄H₆₀N₈₀O₁₂), in a periodic cell of 13.36 by 13.36 Å at 90° (1.78 nm²) that is 27.5 Å high. Those atoms and that height are the full layer's.", "dft": "Plane-wave PAW DFT, with a cutoff of 540 eV (around which the plane waves fade out), a 2×2 mesh of k-points shifted from Γ by 0.5 and 0.5 of a step, Gaussian smearing of 0.2 eV and a dipole correction. Each gas is one molecule in a box, at the same cutoff. Structures were converged on r²SCAN+rVV10's own forces, to 0.05 eV/Å, or at worst 0.1, unless a doubt says otherwise, by our optimiser, in which a learned potential only chooses the next point. Each energy is then a single point with a search for lower electronic states, magnetic ones included. The values in optB88-vdW and rev-vdW-DF2 are such single points on r²SCAN+rVV10's structures, and not those methods' own minima or saddles.", "search": "The structures were proposed by the potential PET-MAD (PET-MAD-S 1.6, learned from r²SCAN without spin), with D3(BJ) added. For binding, the whole precursor was dropped on the layer from up to 40 starts, and the lowest were briefly annealed with the layer. A reaction's own start counts as bound too, unless the potential's way in to it has a hump that would hinder it. A lower start behind such a hump is noted, or listed as a reaction if it binds by over 1.8 eV. Each search's energies count from the lowest, in DFT, of a few forms of the layer alone, among them any lower one that it had itself made. These reactions were searched, unless a note says otherwise: the sort that is fastest on the clean face and up to two others, at the roomiest places that the layer leaves, and the likeliest of a few sorts of attack on the inhibitor. For each, the precursor was lowered into the layer from up to 40 starts, held with its bonds half made, and annealed. The lowest structures were climbed to saddles, or scanned along those bonds. Where the top was low, the precursor was also drawn back out by stages, to look for a higher point on its way in. DFT then converged the best path's top and its products, but didn't follow the path between them. A saddle has a negative curvature in DFT along the reacting bonds, and may have soft unstable motions besides. Where none was reached, the top is a structure that springs held, without the springs' energy, which can lie above or below the true saddle. Where the way in has a top too, the values are for the one whose free energy at 500 K is estimated to be higher, and each rate takes whichever is higher by its own method and temperature. A second learned potential also annealed some of the best structures, and its structure is used where DFT found that clearly lower. A lower pose or path, or another reaction altogether, may exist.", "states": "All of these are r²SCAN+rVV10's, unless a key names another method. An atom's number is its place in the cell, and a bonded neighbour is any atom within about 1.3 times the sum of the covalent radii, which at a saddle can be a mere contact. Energies count from the surface before the step, with any arriving gas far away. Atoms' moments are Hirshfeld's. The dipole is the whole cell's, and is positive where its positive end is on top. The room above a site is the mean distance to the inhibitors' nearest heavy atom from points 1.5, 3 and 4.5 Å above it, each counted up to 6 Å. Positions are those of the precursor and the atoms that hold it, with the vacuum along +z.", "rates": "Rates are by transition-state theory, from each named method's energies on r²SCAN+rVV10's structures, with a value for each temperature. The spread is the range of the methods' logarithms. rev-vdW-DF2 and optB88-vdW are close kin, so their agreement shows little. Gases are ideal, with their translation, rigid rotation, symmetry number and spin. Estimated vibrations come from a rule of ours, which turns a gas's rigid motions into soft vibrations and is fitted to calculated ones, so their prefactors are only typical ones. On 919 calculated states, most of them outside that fit, it misses the free energy's thermal part by 12% on average (about 13-fold in a rate at 280 °C), and by far more with bulky ligands, so it's shifted to match a like calculated state where there is one. Every site is taken to cover 0.2 nm², to match the calculated one, to ignore its neighbours and to trap each molecule that strikes it while it's empty. Desorption follows from that by detailed balance. “At once” marks a constant over kT/h, about 10¹³ s⁻¹, where this theory fails and no spread is given. A reaction's rate is how fast an unreacted site is converted for good, if that were its only reaction. A product can fall back until its by-product leaves, or until a further step uses it up, which is assumed to take a second. Only the time that a site spends unreacted is counted, so a rate can exceed that step's. The rate includes the wait for a molecule, so it can't exceed the collisions, and methods that all reach that limit may still differ on the barrier. Tunnelling, other conformers and a weakly bound molecule's free gliding are left out, so the spread isn't the whole error. These are single steps on an ideal face, and not rates of growth."}, "known_errors": ["This method's transition states missed our check against measurements: r²SCAN+rVV10 put 18 of 19, mostly of small molecules on silicon and metals, lower against the gas than experiments do, and was off by 0.38 eV on average (76% of their mean size, or 3.7 decades in a rate at 250 °C), and rev-vdW-DF2 by 0.30 eV (59%). A second check judged r²SCAN+rVV10's mean errors by pass marks that we fixed beforehand. Its measurements are mostly of small molecules, and its desorptions mostly of weakly bound ones, near 200 K. The 55 free-energy barriers to desorption from metals were 22% off, mostly too high, which passes, but is no better than guessing one value for all (rev-vdW-DF2 was 30% off, mostly too low, and misses). Without Au and Ag r²SCAN+rVV10's error is 32%, which would miss. The 31 on bare oxides and graphite were 18% off, which passes (rev-vdW-DF2 was 29% off, and misses). The 20 prefactors of desorption were 1.5 decades off, mostly too high, which only just passes, but is no better than guessing one value for all. The 16 free-energy barriers to a first reaction on metals were 26% off, mostly too low, which misses (rev-vdW-DF2 was 26% off, mostly too low, and misses). The 14 free-energy barriers to a layer's decomposition on metals were 51% off, mostly too high, which misses, and is no better than guessing one value for all (rev-vdW-DF2 was 50% off, and misses). The worst was four times too high, in a perfect layer that left its fragments no free site, and 3 more layers gave no value. The 10 chances that a precursor reacts at a collision were 4.2 decades off, too high in 8, which misses, and is no better than guessing one value for all (rev-vdW-DF2 was 4.0 decades off, too high in 8, and misses). About half of those references are our estimates from the dose that saturates a face, whereas the calculation is for its best site. The 12 chances that H₂ or CH₄ reacts at a collision with a metal were 1.6 decades off, too high in 12, which passes (rev-vdW-DF2 was 1.0 decades off, too high in 10, and passes). The 43 full layers' densities were 27% off, which misses. On metals the outcome was right for 42 of 43 molecules that react on heating, and 18 of 27 that leave whole, which misses. Another 5 of its slowest cases hadn't ended. No rate was checked for a precursor of Mo, Ru or Hf, on a native oxide, or for any precursor on a layer.", "The layer is one packing in a small periodic cell, on an ideal slab, and a missing molecule repeats in every cell. A real layer has a range of gaps, and boundaries and dirt, and can spread aside to make room. A co-reactant can also change it, as by hydrolysing a silane's remaining ligands. So these numbers don't say whether a real film grows. No barrier in a layer has been checked against a measurement.", "Forty cases on layers were searched again, from another seed and with twice the effort. In r²SCAN+rVV10, 76 bound states moved by 0.06 eV on average (5% of the binding), and three were lower by 0.2 to 0.9 eV. 126 reactions' tops moved by 0.15 eV (13% of their mean distance from the gas's level): 12 were lower by 0.2 to 1.3 eV, and 14 higher by 0.2 to 1.0. So the fastest rate at 250 °C moved over a hundredfold on 17 of 75 faces. Both searches share their potentials and their rules for sites, and can miss the same path.", "Outside the rates, energies are electronic ones, extrapolated to no smearing, with no zero-point, thermal or entropy terms and no spin–orbit coupling. They hold for this slab and coverage, and the slab's size wasn't varied for this case.", "These are calculated steps on ideal slabs, and no forecast of whether or where a film grows, even where the methods agree. A rule that we built on such steps called 22 of 50 published cases of selective deposition rightly (44%), where always saying “no selectivity” gets 25."], "on_the_full_layer": {"the_layer_alone": {"room_above_the_roomiest_site_Å": 2.3, "work_function_eV": 3.3, "dipole_e_Å": -0.81}, "binding": {"doubts": ["Some of these results are doubtful; see the notes after them."], "value": {"quantity": "adsorption energy of the whole precursor, which is negative where it binds", "eV": {"r²SCAN+rVV10": -0.67, "optB88-vdW": -0.74, "rev-vdW-DF2": -0.56}, "agreement": "The slab's 3 methods with dispersion agree on the sign, and span 0.18 eV, or 27% of r²SCAN+rVV10's value."}, "held_by": "the charge that it has traded with the surface, with no bond or hydrogen bond, going by distances", "shortest_distances_Å": {"its Cl to an inhibitor's H": 2.78}, "height_of_its_Mo_above_the_undisturbed_layer's_highest_heavy_atom_Å": 2.6, "bader_charge_of_the_bound_molecule_e": -0.43, "notes": ["optB88-vdW's values are less sure, since the program warned of the bound precursor (density in vacuum).", "rev-vdW-DF2's values are less sure, since the program warned of the bound precursor (density in vacuum)."], "notes_on_the_results": {"doubts": ["The bound precursor is partly or wholly an ion, with no bond to the face or the layer. Such ions repel, so this binding holds only for about one to a cell, and doesn't show that they would fill the sites. No hybrid checked that transfer of charge, which semilocal functionals tend to overstate.", "The program warned of the electronic state or energy of the bound precursor (density in vacuum)."]}}, "reactions": [{"sort": "scission of its Mo–Cl bond", "equation": "MoO₂Cl₂ → MoO₂Cl* + Cl*", "outcome": "Its products didn't keep their bonds as DFT relaxed them."}, {"sort": "an attack at the O that anchors the inhibitor, with a ligand going to the face's Ti", "equation": "[C₂H₅O]* + MoO₂Cl₂ → Cl* + [C₂H₅O]MoO₂Cl"}], "rates": {"celsius": [250, 400, 550], "gas_pressure_Pa": 10, "log10_collisions_with_a_site_per_second": [4.2, 4.2, 4.1], "the_whole_molecule": {"vibrations": "estimated", "entropy_of_adsorption_J_per_mol_K_at_400_C_and_1_bar": -163, "desorption": {"log10_prefactor_per_second_at_400_C": 16.4, "arrhenius_activation_energy_eV_at_400_C": {"r²SCAN+rVV10": 0.52, "optB88-vdW": 0.59}, "log10_rate_constant_per_second": {"r²SCAN+rVV10": [11.3, 12.5, 13.2], "rev-vdW-DF2": [12.4, "at once", "at once"], "optB88-vdW": [10.7, 12.0, 12.8], "spread": [1.7, null, null]}}, "log10_share_of_sites_taken_if_it_did_not_react": {"r²SCAN+rVV10": [-7.1, -8.3, -9.1], "rev-vdW-DF2": [-8.2, -9.2, -9.8], "optB88-vdW": [-6.5, -7.8, -8.7], "spread": [1.7, 1.4, 1.1]}}, "reactions": [{"equation": "[C₂H₅O]* + MoO₂Cl₂ → Cl* + [C₂H₅O]MoO₂Cl, where the inhibitor's group is in square brackets", "vibrations": "estimated", "over_its_transition_state_from_the_bound_molecule": {"log10_prefactor_per_second_at_400_C": 10.5, "arrhenius_activation_energy_eV_at_400_C": {"r²SCAN+rVV10": 1.35, "rev-vdW-DF2": 1.75, "optB88-vdW": 1.7}, "log10_rate_constant_per_second": {"r²SCAN+rVV10": [-2.4, 0.5, 2.3], "rev-vdW-DF2": [-6.3, -2.6, -0.2], "optB88-vdW": [-5.8, -2.2, 0.1], "spread": [3.9, 3.1, 2.5]}}, "log10_reverse_rate_constant_per_second": {"r²SCAN+rVV10": [8.8, 9.8, 10.4], "rev-vdW-DF2": [8.5, 9.5, 10.2], "optB88-vdW": [8.8, 9.8, 10.4], "spread": [0.3, 0.3, 0.2]}, "log10_chance_that_a_colliding_molecule_reacts_before_it_leaves": {"r²SCAN+rVV10": [-13.7, -12.0, -10.9], "rev-vdW-DF2": [-18.7, -15.9, -14.1], "optB88-vdW": [-16.5, -14.2, -12.6], "spread": [5.0, 3.9, 3.2]}, "log10_rate_per_site_per_second": {"r²SCAN+rVV10": [-9.5, -7.9, -6.8], "rev-vdW-DF2": [-14.5, -11.7, -9.9], "optB88-vdW": [-12.3, -10.0, -8.5], "spread": [5.0, 3.8, 3.1]}}]}}, "on_the_layer_with_one_molecule_missing": {"the_layer_alone": {"room_above_the_roomiest_site_Å": 2.5, "work_function_eV": 3.3, "dipole_e_Å": -0.81}, "binding": {"value": {"quantity": "adsorption energy of the whole precursor, which is negative where it binds", "eV": {"r²SCAN+rVV10": -4.07, "optB88-vdW": -3.64, "rev-vdW-DF2": -3.37}, "agreement": "The slab's 3 methods with dispersion agree on the sign, and span 0.70 eV, or 17% of r²SCAN+rVV10's value."}, "held_by": "bonding of its O to the face's Ti, bonding of its Mo to the face's N, bonding of its Cl to the face's Ti and bonding of its Mo to an inhibitor's O", "shortest_distances_Å": {"its Mo to the face's N": 2.08, "its O to the face's Ti": 1.85}, "height_of_its_Mo_above_the_undisturbed_layer's_highest_heavy_atom_Å": -2.4, "bader_charge_of_the_bound_molecule_e": -1.26}, "reactions": [{"sort": "scission of its Mo–Cl bond", "equation": "MoO₂Cl₂ → MoO₂Cl* + Cl*", "outcome": "Its products didn't keep their bonds as DFT relaxed them."}, {"sort": "an attack at the O that anchors the inhibitor, with a ligand going to the face's Ti", "equation": "[C₂H₅O]* + MoO₂Cl₂ → Cl* + [C₂H₅O]MoO₂Cl", "outcome": "Its products lie above any top that was found, so it rises to them.", "doubts": ["Some of these results are doubtful; see the notes after them."], "values": [{"quantity": "reaction energy with its last product in the gas, from the layer and the gas apart", "eV": {"r²SCAN+rVV10": -0.08, "optB88-vdW": -0.05, "rev-vdW-DF2": -0.13}, "agreement": "The slab's 3 methods with dispersion agree on the sign, and span 0.08 eV, about a value near zero."}], "states": [{"state": "the surface without what leaves", "energy_eV": -0.08, "lengths_Å": {"Cl252–Ti133": 2.35}, "bonded_neighbours_Å": {"Ti127": "N107 1.98, N150 2.10, N145 2.10, N149 2.11, N144 2.12", "Cl252": "Ti133 2.35"}, "bader_charges_e": {"Ti127": 1.88, "Cl252": -0.68}, "work_function_eV": 3.54, "dipole_e_Å": -1.05}], "positions_Å": {"the surface without what leaves": "N107 9.35 1.33 10.25; Ti127 9.36 1.33 12.22; Ti133 12.03 2.67 12.46; N144 7.35 2.00 12.30; N145 10.03 3.33 12.32; N149 8.70 -0.67 12.32; N150 11.35 0.65 12.35; Cl252 12.21 2.60 14.80"}, "notes_on_the_results": {"doubts": ["The surface without what leaves was built afresh from the undisturbed layer, which gave a lower form than the search's own. No path to that form was searched.", "In that form its ligand is on a like atom near the one that its path reached."]}}], "note_on_the_rates": "The bound precursor hardly leaves at these temperatures, so its metal is taken up however slowly it then reacts.", "rates": {"celsius": [250, 400, 550], "gas_pressure_Pa": 10, "log10_collisions_with_a_site_per_second": [4.2, 4.2, 4.1], "the_whole_molecule": {"vibrations": "estimated", "entropy_of_adsorption_J_per_mol_K_at_400_C_and_1_bar": -214, "desorption": {"log10_prefactor_per_second_at_400_C": 19.1, "arrhenius_activation_energy_eV_at_400_C": {"r²SCAN+rVV10": 4.0, "rev-vdW-DF2": 3.3, "optB88-vdW": 3.57}, "log10_rate_constant_per_second": {"r²SCAN+rVV10": [-19.5, -10.9, -5.4], "rev-vdW-DF2": [-12.7, -5.6, -1.1], "optB88-vdW": [-15.3, -7.6, -2.8], "spread": [6.8, 5.3, 4.3]}}, "log10_share_of_sites_taken_if_it_did_not_react": {"r²SCAN+rVV10": [0.0, 0.0, 0.0], "rev-vdW-DF2": [0.0, 0.0, 0.0], "optB88-vdW": [0.0, 0.0, 0.0], "spread": [0.0, 0.0, 0.0]}}, "reactions": [{"equation": "[C₂H₅O]* + MoO₂Cl₂ → Cl* + [C₂H₅O]MoO₂Cl, where the inhibitor's group is in square brackets", "note": "Its energy rises all the way to its products, with no transition state.", "vibrations": "estimated", "log10_chance_that_a_colliding_molecule_reacts_before_it_leaves": {"r²SCAN+rVV10": [0.0, 0.0, 0.0], "rev-vdW-DF2": [0.0, 0.0, 0.0], "optB88-vdW": [0.0, 0.0, 0.0], "spread": [0.0, 0.0, 0.0]}, "log10_rate_per_site_per_second": {"r²SCAN+rVV10": [-17.5, -9.1, -3.7], "rev-vdW-DF2": [-10.2, -3.4, 0.9], "optB88-vdW": [-13.6, -6.0, -1.2], "spread": [7.3, 5.7, 4.6]}}]}}, "run_times": ["annealing of the layer with the learned potential PET-MAD and D3(BJ), 2 runs (248 to 256 atoms): 591 to 886 s each on 16 vCPUs (AMD EPYC, Intel Xeon).", "search for the precursor's poses on the layer with the learned potential PET-MAD and D3(BJ), 2 runs (253 to 261 atoms): 1,424 to 1,737 s each on 16 vCPUs (AMD EPYC).", "search for the precursor's reaction in the layer with the learned potential PET-MAD and D3(BJ), 4 runs (253 to 261 atoms): 4,879 to 7,876 s each on 16 vCPUs (AMD EPYC, Intel Xeon).", "r²SCAN+rVV10 relaxation of a molecule in the DFT code, with the learned potential PET-MAD choosing the steps, 3 runs (5 to 12 atoms): 22 to 398 s each on 8 vCPUs (AMD EPYC, Intel Xeon).", "r²SCAN+rVV10 single point of a molecule in the DFT code, with a search for lower electronic states, 3 runs (5 to 12 atoms): 33 to 77 s each on 8 vCPUs (AMD EPYC, Intel Xeon).", "r²SCAN+rVV10 relaxation, with the learned potential PET-MAD choosing the steps, 16 runs (241 to 261 atoms): 106 to 1,875 s each on 16 vCPUs (AMD EPYC, Intel Xeon).", "anneals by molecular dynamics, and relaxations with a learned potential, and not DFT, 4 runs (253 to 261 atoms): 96 to 169 s each on one shared H100.", "r²SCAN+rVV10 single point, with a search for lower electronic states, 10 runs (241 to 261 atoms): 979 to 3,575 s each on 16 vCPUs (AMD EPYC, Intel Xeon).", "r²SCAN+rVV10 relaxation, with the learned potential PET-MAD choosing the steps (261 atoms): 1,310 s on 32 vCPUs (Intel Xeon).", "r²SCAN+rVV10 single point, with a search for lower electronic states, 4 runs (249 to 261 atoms): 455 to 1,784 s each on 32 vCPUs (AMD EPYC, Intel Xeon).", "a run of the DFT code that needed more memory, 2 runs (249 to 256 atoms): 1,221 to 2,390 s each on 16 vCPUs (AMD EPYC, Intel Xeon).", "r²SCAN+rVV10 search for a saddle in the DFT code, with the learned potential PET-MAD choosing the steps, 2 runs (261 atoms): 415 to 850 s each on 16 vCPUs (AMD EPYC, Intel Xeon).", "r²SCAN+rVV10 search for a saddle in the DFT code, with the learned potential PET-MAD choosing the steps (261 atoms): 1,801 s on 32 vCPUs (Intel Xeon).", "rev-vdW-DF2 single point, with a search for lower electronic states, 10 runs (241 to 261 atoms): 325 to 1,846 s each on 16 vCPUs (AMD EPYC, Intel Xeon).", "optB88-vdW single point, with a search for lower electronic states, 10 runs (241 to 261 atoms): 608 to 2,608 s each on 16 vCPUs (AMD EPYC, Intel Xeon).", "rev-vdW-DF2 single point of a molecule in the DFT code, with a search for lower electronic states, 3 runs (5 to 12 atoms): 16 to 104 s each on 8 vCPUs (AMD EPYC, Intel Xeon).", "optB88-vdW single point of a molecule in the DFT code, with a search for lower electronic states, 3 runs (5 to 12 atoms): 15 to 104 s each on 8 vCPUs (AMD EPYC, Intel Xeon).", "rev-vdW-DF2 single point, with a search for lower electronic states, 2 runs (261 atoms): 957 to 1,014 s each on 32 vCPUs (Intel Xeon).", "optB88-vdW single point, with a search for lower electronic states, 2 runs (261 atoms): 1,090 to 1,190 s each on 32 vCPUs (Intel Xeon).", "r²SCAN+rVV10 held relaxation, with the learned potential PET-MAD choosing the steps (253 atoms): 820 s on 16 vCPUs (AMD EPYC)."]}